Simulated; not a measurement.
{"formula": "La2YSi2", "space_group": "P4/mbm", "property": "surface energy and work function", "of": {"face": "(1 0 0)", "termination": "half a plane of Y, with Si at 0.88 Å beneath it as cut"}, "method": {"name": "r²SCAN on a slab", "program": "dft", "known_error": "In our r²SCAN tests on four faces of Fe and Ni, work functions were 0.25 to 1.0 eV too low, and Fe's mean surface energy matched measurement; other magnets' are untested."}, "notes": ["The slab was started in the crystal's magnetic order, and no other was tried at the face.", "The surface stress is rough: in our test on one face of a metal, it went from 0.8 to 1.9 N/m with the mesh and the thickness.", "The cut leaves half of one plane on each side, and a face that ends in a whole plane can have very different values.", "The slab is bare and stoichiometric. A learned potential (PET-OMat) chose its cut and starting positions, from which r²SCAN relaxed it. A reconstruction may have been missed, and no other thickness was tried."], "caution": "The crystal's structure or ground state is in some doubt; see the notes after the results.", "values": {"surface_energy_J_per_m2": 1.12, "work_function_eV": 3.14, "tensile_surface_stress_averaged_over_directions_N_per_m": 0.8, "outer_atoms_move_out_from_slab_middle_A": {"Y": -0.21}}, "structure": {"cell": {"a": 7.717, "c": 4.545}, "sites": [["La", "4g", 0.1766, 0.6766, 0], ["Y", "2b", 0, 0, 0.5], ["Si", "4h", 0.3867, 0.8867, 0.5]], "relaxed_in": "r²SCAN", "starting_structure": "a guess, made by putting other elements into another crystal's structure, and relaxing or resizing it with learned potentials", "slab": {"atoms": 40, "thickness_A": 15.4, "surface_cell": {"a": 4.54, "b": 15.43, "gamma": 90.0}}}, "ground_state": {"method": "r²SCAN", "program": "dft", "energy_above_hull_meV_per_atom": 0, "magnetic_order": "ferromagnetic", "kind_of_order_is_decided_in_this_method": false}, "notes_on_the_results": {"notes": ["The cut breaks 11.4 La–Si (3.23 Å), 11.4 La–Y (3.64 Å), 8.6 La–La (3.86 to 4.02 Å), 5.7 Y–Si (3.11 Å) and 2.9 Si–Si (2.47 Å) bonds per nm², for the two new faces together.", "Another cut of this face gives 1.12 J/m².", "The remaining notes are on the crystal's structure and ground state.", "The magnetic order is undecided, since the lowest states are too close to rank with confidence. DFT often gives a metal weak moments that the real one lacks, so this one's may not be real."]}, "run_times": {"this_property": ["The learned potential PET-OMat, first guess at the structure, which DFT may not use (10 atoms): 13 s on 4 vCPUs (AMD EPYC).", "The learned potential PET-OMat, screening and relaxations of candidate slabs, 4 runs (at most 96 atoms): from 30 s (1 face) to 3.1 min (12 faces) on 16 vCPUs, summing to 4.7 min.", "r²SCAN relaxation in a fixed cell, 5 runs (spin-polarised, cell with vacuum): from 2.1 min (30 atoms, 25 k-points, 4 steps) to 11 min (40 atoms, 24 k-points, 6 steps) on 16 vCPUs (Intel Xeon), summing to 27 min.", "r²SCAN single point, 9 runs (spin-polarised): from 58 s (10 atoms, 756 k-points) to 14 min (40 atoms, 48 k-points, cell with vacuum) on 16 vCPUs, summing to 29 min.", "Together these used 16 vCPU-hours.", "These runs were for 5 cuts of its faces together."]}}